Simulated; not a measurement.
{"film": "amorphous Ga–Sn oxide (Ga:Sn = 1:1)", "defect": "one added H", "series": "Added H atoms in amorphous Ga–Sn oxide (Ga:Sn = 1:1), from site to site", "method": "Plane-wave PAW DFT in our DFT code, at the one k-point (¼, ¼, ¼) and at the film's own fixed lattice. r²SCAN found the structures, with the middle of a smooth cutoff at 330 eV in the searches and then at 540 eV. HSE06, DD-PBE0 and HISS are single points at those structures, at 510 eV. DD-PBE0 has 1/ε∞ = 0.279 of exact exchange, by the film's calculated ε∞, and HISS is a double range-separated hybrid. An even number of electrons was relaxed without spin, and then tested for a lower magnetic state in r²SCAN, but in the hybrids only at saddles with a narrow gap. \"HSE06, relaxed\" is no single point, but has each structure converged again in HSE06. At each charge DFT relaxed starting structures about the site, and for a full shell that stayed there a learned potential proposed more. The lowest form at the site was taken, which needn't be the lowest in the cell. Where hops were searched, it then settled, step by step, into any lower minimum that it reaches with its electrons kept, either over less than 0.2 eV or, if that minimum is no hop away, by a way no higher than its lowest hop. Values are for the settled form unless they say otherwise. H was searched throughout one sphere, of radius 3.5 Å about an O, so its forms lie at different places. At +1 it's a hydroxyl. At −1 it was searched as H⁻ on metal, and separately as a hydroxyl beside two electrons that metals trap within 4.2 Å of the H, and a level takes the lower of those in each method unless it says otherwise. That second search mostly began by drawing two metals together as the O between them made way, or by making room for a lone pair on any Sn, Sb or Ge. It had no learned potential, hops or settling, so how fast its form arises is unknown, and charge 0 wasn't started from it. A formation energy has the Fermi level at the conduction edge, counts O from ½O₂ and H from ½H₂ at rest, and has Kumagai and Oba's correction for a charge's images. A level (q/q′) is the Fermi level at which those charges tie. Levels are counted from the same method's conduction edge in the perfect cell, with its atoms at rest, so a negative one is in the gap and a positive one in the band. That edge is at Γ, from a 2×2×2 mesh. Electrons that spread over more than a quarter of the atoms are the band's, and give no value. Atoms' shares and charges, lengths and harmonic wavenumbers are r²SCAN's. A free energy adds the ideal gas and three modes for each atom that comes or goes, and no other change in the film's vibrations or edges. To see whether the glass itself had relaxed, each full shell's form was undone, with any missing O put back in the best of up to 25 holes. A form one hop away wasn't, and may include such a gain. It's the end of one of the lowest few hops, and others may end lower. A metal counts as bonded to O and to H within 2.35 and 2.2 Å for Ga and 2.6 and 2.35 Å for Sn. A bond to O is broken or made if it passes that by 0.15 Å on both sides. Coordinates are in Å from the O, the vacant site, the H or the middle of two H.", "film's_making": "The film is modelled by 6 cubic and periodic cells of 154 atoms, with no surface and no hydrogen of their own. They're fully oxidised (Ga at +3, Sn at +4), so no cation dopes them, and they have no carriers. A learned potential cooled each from a melt, at 30 K/ps from 1,900 to 700 K, at no pressure. Its cations began mixed at random, and cells so small can't show whether they would separate. r²SCAN relaxed the cells to zero pressure, though a cube keeps a shear stress, mostly of 1 to 2 GPa, and aged them: it put a vacancy (neutral, and +2) or a proton at each O, or a hydride beside each metal atom, relaxed, undid that and relaxed again, and kept forms that were over 0.04 eV lower with no O–O or metal–metal bond. A wider search can still find lower ones. A sputtered or ALD film isn't made so, and its structure may differ.", "known_errors": "A random sample of defects was repeated, across some tens of amorphous oxides of In or Sn with various other cations. At the same structures, 34 r²SCAN levels differed in VASP by 0.03 eV, and 70 formation energies by 0.05 (root mean squares; 2 and 4% of the gap). From each method's conduction edge, 136 levels lay on average 0.53 eV higher in r²SCAN than in the RPA with G₀W₀'s edge, and 0.38 higher in HSE06 (20 and 14% of G₀W₀'s gap). DD-PBE0's and HISS's differed from the RPA's by 2 and 4% of it (root mean squares), though their gaps are 19 and 23% wider. None of those was a one-electron level, or that of a hydroxyl's own search. At 16 sites in ten oxides with other cations than In, Ga and Zn, about 50% more starts were added to r²SCAN's search for a hydroxyl at −1. Fourteen kept their energy within 0.05 eV. One came out 0.09 eV higher, and one 0.74 lower, which lowers its level by about a third of r²SCAN's gap. The following tests are of the same methods in amorphous In–Ga–Zn oxides. At 34 sites r²SCAN's search was repeated with twice the effort and another seed. Of their 60 forms, 49 kept their energy within 0.05 eV. Seven came out lower, by up to 0.4 eV (about 30% of r²SCAN's gap), and four higher, by up to 0.75. Forms in five compositions were relaxed again in cells eight times as large, in r²SCAN at the lower cutoff and with no new search. Some bare vacancies then gave their electrons to the band, and fell by 0.4 to 1.5 eV (30% of r²SCAN's gap or more), so the small cell can hold forms that a film wouldn't. They were all three neutral ones whose filled level lay within 0.3 eV of the conduction edge, three of 13 from there to 0.7, and seven of nine at +1 within 0.6, but none of 13 deeper forms. With electrons kept at the defect, 39 levels moved by 0.05 eV (root mean square; 4% of that gap), and 81 formation energies by 0.06, but 20 others, in which more than five atoms move over 0.5 Å, by 0.18 (15%). Those tests were made before the hydroxyl was searched at −1. With about twice the starts its energy stayed within 0.05 eV at 17 of 24 sites, fell at six, by up to 0.3 eV (about 25% of r²SCAN's gap), and rose at one, by 0.4. A site then also starts from the whole cell's other minima, which lowered about one in eight, by a median of 0.3 eV and up to 1.2. Others may be missed by as much. In cells eight times as large, 20 forms with two electrons trapped beside one H were relaxed again too. Five of the nine whose filled level lay over r²SCAN's conduction edge or within 0.3 eV of it gave them to the band, but none of 11 deeper ones. With their electrons kept, their levels moved by 0.05 eV (root mean square; 3% of r²SCAN's gap). With the hydroxyl, 13 r²SCAN levels differed in VASP by 0.02 eV (2% of the gap), and 11 lay on average 0.57 eV over the RPA's, HSE06's 0.36 over, DD-PBE0's 0.04 under and HISS's 0.06 over (19, 12, 1 and 2% of G₀W₀'s gap). The correction for images puts its whole charge at the H, which by a model of two point charges lowers its level by about 0.02 eV.", "lab_check": "Nothing that this method gives for defects in this film has been checked against measurements. Against six measured amorphous oxides with Sn or Mg, HSE06's gaps were on average 31% too narrow, and HISS's and DD-PBE0's 12 and 15% off (root mean squares). What follows is of the same method in oxides of In, Ga and Zn alone. We found no measured thermodynamic level or formation energy of this defect in an amorphous film, so those and their trends with composition are unchecked. r²SCAN and HSE06 make H a shallow donor in crystalline ZnO, In₂O₃ and β-Ga₂O₃, as H or muonium is observed to be, while DD-PBE0 and HISS put its (+1/−1) level 0.3 eV under β-Ga₂O₃'s conduction edge. In dense amorphous InGaZnO₄ each method makes the lowest H⁺ stabler than the lowest H⁻ up to the conduction edge, in all eight cells, and in HSE06 no neutral atom was stable at any of 58 sites, as measured carriers and muons imply. A hydroxyl beside two trapped electrons, which was searched after that check, is stabler than the cell's lowest H⁺ at the edge in one of them in DD-PBE0 and HISS, and in none in r²SCAN or HSE06. With no bar set, H⁻'s filled level there (at the 50 or so sites where it stood out from the valence band) was on average 27% shallower in HSE06 than a measured state that grows with H but may be OH's, and 3 to 6% deeper in HISS and DD-PBE0. Five of hydrogen's harmonic wavenumbers in crystalline ZnO and In₂O₃ were 5.3% from measured ones in r²SCAN (root mean square, with the stretches' anharmonicity taken out), which just misses our bar of 5%. HSE06's gap of amorphous InGaZnO₄ is 21% under measured ones, and DD-PBE0's and HISS's are 8 to 9% over.", "cell": {"atoms": "Ga28 Sn28 O98", "side_Å": 12.39, "film's_density_g/cm³": 5.95}, "site": "cell 6, site 125, an O that was chosen at random, apart from its cell's others", "cell's_gap_eV": {"r²SCAN": 1.59, "HSE06": 2.6, "DD-PBE0": 3.58, "HISS": 3.54, "HSE06, relaxed": 2.68}, "calculated_static_permittivity_in_the_correction": 12.2, "charges": [{"charge": "+1", "starting_structures": "62, of which 17 went to another place or bonding", "hydrogen_is": "a hydroxyl", "hydrogen": [{"nearest_O_Å": 0.993, "next_O_Å": 1.75, "between_those_O_Å": 2.66, "nearest_O's_metals": "Ga at 2.04 Å (5 O), Ga at 2.16 Å (5 O), Sn at 2.25 Å (6 O)", "Bader_charge_e": 0.63}], "from_the_chosen_site_Å": 3.55, "film's_change": {"furthest_move": "O by 0.44 Å"}, "atoms_within_3.5_Å_xyz": "H 0.00 0.00 0.00; O 0.48 -0.12 0.86; O 0.02 0.39 -1.71; Ga 0.94 1.82 1.30; Sn 0.94 -2.32 0.77; O -0.93 -2.46 -0.06; O 1.82 2.13 -0.35; Ga -0.44 -0.40 2.80; O -2.05 -0.69 1.97; O 1.73 -2.21 -1.08; Sn 0.95 -1.13 -2.64; O -0.54 2.93 0.87; Ga 1.50 1.79 -2.10; O 0.37 1.28 3.04; O 0.16 -2.15 2.60; O 3.34 0.13 0.81", "H's_wavenumbers_cm⁻¹": [3214, 1208, 745], "formation_energy_eV": {"r²SCAN": -1.05, "HSE06": -0.9, "DD-PBE0": -0.49, "HISS": -0.57, "HSE06, relaxed": -0.85}, "of_which_the_images'_correction_in_r²SCAN_eV": 0.12, "a_lower_form_one_hop_away": {"hop": "the proton moves to another O", "barrier_in_r²SCAN_eV": 0.54, "formation_energy_eV": {"r²SCAN": -1.13, "HSE06": -0.99, "DD-PBE0": -0.59, "HISS": -0.64, "HSE06, relaxed": -0.94}}, "to_add_for_a_free_energy_eV": {"for its H, against 0.05 bar of H₂": {"100 °C": 0.44}}}, {"charge": "0", "searched_without": "any start from the hydroxyl beside trapped electrons, which with one electron may be a form too, and the lowest", "starting_structures": "2, of which 2 gave electrons to the conduction band", "no_form": "r²SCAN found none here, and the hybrids weren't tried."}, {"charge": "−1", "searched_as": "H⁻ on metal", "starting_structures": "44, of which 18 gave electrons to the conduction band and 4 went to another place or bonding", "hydrogen_is": "H on metal", "hydrogen": [{"nearest_O_Å": 2.229, "its_metals": "Sn at 1.67 Å (6 O), Ga at 1.72 Å (5 O)", "Bader_charge_e": -0.4}], "from_the_chosen_site_Å": 2.23, "film's_change": {"furthest_move": "O by 0.30 Å"}, "atoms_within_3.5_Å_xyz": "H 0.00 0.00 0.00; Sn -1.08 1.19 0.48; Ga 1.21 -1.00 -0.70; O 1.73 -0.90 1.07; O 0.11 -0.57 -2.26; O 0.80 2.28 -0.07; O -2.31 -0.50 -0.51; O -0.23 -2.40 -0.38; O -0.64 0.09 2.39; O 2.30 0.45 -1.46; Sn -1.52 -1.69 -1.84; O -1.62 2.22 -1.20; Ga 0.77 -1.13 2.70; Ga 1.23 0.65 -3.02; O -2.92 1.04 1.32; O -0.87 2.79 1.86", "H's_wavenumbers_cm⁻¹": [2306, 783, 680], "highest_filled_Kohn–Sham_level_with_over_8%_on_H,_where_near_or_over_the_valence_edge_eV": {"r²SCAN": -1.11, "HSE06": -1.97, "DD-PBE0": -2.92, "HISS": -2.8, "HSE06, relaxed": -2.05}, "formation_energy_eV": {"r²SCAN": 1.56, "HSE06": 1.35, "DD-PBE0": 0.9, "HISS": 0.83, "HSE06, relaxed": 1.3}, "of_which_the_images'_correction_in_r²SCAN_eV": 0.13, "to_add_for_a_free_energy_eV": {"for its H, against 0.05 bar of H₂": {"100 °C": 0.35, "250 °C": 0.47}}}, {"charge": "−1", "searched_as": "a hydroxyl beside two trapped electrons", "starting_structures": "121, of which 20 went to another place or bonding, 8 trapped their charge elsewhere in the film and 55 gave electrons to the conduction band", "hydrogen_is": "a hydroxyl", "hydrogen": [{"nearest_O_Å": 1.004, "next_O_Å": 1.67, "between_those_O_Å": 2.66, "nearest_O's_metals": "Ga at 1.95 Å (5 O), Sn at 2.16 Å (7 O)", "Bader_charge_e": 0.63}], "trapped_electrons": {"of_the_highest_filled_level": "Sn with 4 O has 28% (and gains 0.96 e)"}, "from_the_chosen_site_Å": 2.41, "film's_change": {"furthest_move": "Sn by 1.19 Å", "move_over_0.5_Å": "1 Sn and 2 O", "bonds_broken": "3 Sn–O", "bonds_made": "1 Ga–O and 2 Sn–O"}, "atoms_within_3.5_Å_xyz": "H 0.00 0.00 0.00; O -0.90 -0.45 -0.04; O 1.40 0.82 0.40; O 0.94 -1.92 1.29; Sn -1.08 -1.52 1.83; Ga -1.24 -1.93 -1.26; Sn -0.04 1.10 -2.39; Sn 1.95 -0.15 2.04; O 0.10 -0.28 2.93; O 0.52 -2.39 -1.67; O -1.73 1.64 1.90; O -1.91 2.04 -1.30; O -1.07 -0.77 -2.94; O -3.17 -0.20 1.05; O -1.82 -2.80 0.33", "H's_wavenumbers_cm⁻¹": [2940, 1246, 855], "trapped_electrons'_Kohn–Sham_level_eV": {"r²SCAN": -0.12, "HSE06": -0.69, "DD-PBE0": -1.55, "HISS": -1.18, "HSE06, relaxed": -0.86}, "formation_energy_eV": {"r²SCAN": 0.71, "HSE06": 0.41, "DD-PBE0": 0.01, "HISS": 0.16, "HSE06, relaxed": 0.35}, "of_which_the_images'_correction_in_r²SCAN_eV": 0.14, "to_add_for_a_free_energy_eV": {"for its H, against 0.05 bar of H₂": {"100 °C": 0.43}}, "relaxed_at_+1,_in_r²SCAN_at_the_lower_cutoff": {"over_the_form_given_at_+1_eV": 0.85, "film's_furthest_atom_from_its_first_place_Å": 1.16}}], "level_(+1/−1)_from_the_conduction_edge_eV": {"r²SCAN": 0.88, "HSE06": 0.65, "DD-PBE0": 0.25, "HISS": 0.36, "HSE06, relaxed": 0.6}, "that_level_with_each_form_at_−1_eV": {"searched as H⁻ on metal": {"r²SCAN": 1.31, "HSE06": 1.13, "DD-PBE0": 0.7, "HISS": 0.7, "HSE06, relaxed": 1.07}, "searched as a hydroxyl beside two trapped electrons": {"r²SCAN": 0.88, "HSE06": 0.65, "DD-PBE0": 0.25, "HISS": 0.36, "HSE06, relaxed": 0.6}}, "that_level_with_the_lower_forms_one_hop_away_eV": {"r²SCAN": 0.92, "HSE06": 0.7, "DD-PBE0": 0.3, "HISS": 0.4, "HSE06, relaxed": 0.65}, "stable_charge_at_the_conduction_edge,_before_any_hop": {"r²SCAN": "+1", "HSE06": "+1", "DD-PBE0": "+1", "HISS": "+1", "HSE06, relaxed": "+1"}, "those_methods_agree_on_it": true, "notes": ["At charge +1, it settled outside the places or the bonding that were searched, and the values are for where it went.", "In the second form at −1, in r²SCAN, the highest filled level lies over the conduction edge or within 0.3 eV of it, so in a larger cell the band may take its electrons."], "note_on_the_runs": "A run of rough relaxations has up to four, with the time of all and the steps of the longest.", "run_times": ["rough r²SCAN relaxations of a search, in our DFT code, 67 runs (154 to 155 atoms): 64 to 1,575 s each on 4 vCPUs (AMD EPYC, Intel Xeon).", "relaxations with a learned potential, and not DFT, 2 runs (155 atoms): 3 to 6 s each on one shared H100.", "r²SCAN relaxation and single point, in our DFT code, 4 runs (154 to 155 atoms): 224 to 559 s each on 8 vCPUs (Intel Xeon).", "single points in HSE06, DD-PBE0, HISS, with the search for lower states, in our DFT code, 4 runs (154 to 155 atoms): 538 to 1,193 s each on 16 vCPUs (AMD EPYC, Intel Xeon).", "HSE06 relaxation and single point, in our DFT code, 4 runs (154 to 155 atoms): 362 to 682 s each on 16 vCPUs (AMD EPYC, Intel Xeon).", "r²SCAN force constants by finite differences, in our DFT code, 3 runs (155 atoms): 168 to 702 s each on 8 vCPUs (AMD EPYC, Intel Xeon).", "the molecule H₂ in each method, in our DFT code (2 atoms): 52 s on one H200.", "single points in r²SCAN, HSE06, DD-PBE0, HISS, with the search for lower states, in our DFT code (154 atoms): 6,032 s on 32 vCPUs (Intel Xeon).", "single points in HSE06, with the search for lower states, in our DFT code (154 atoms): 32 s on one H100."]}